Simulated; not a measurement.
{"formula": "K3TlAs2", "space_group": "Ibam", "property": "relaxed structure and formation energy", "method": {"name": "r²SCAN+rVV10", "program": "dft"}, "notes": ["A learned potential took the relaxation's first steps, and DFT finished it. No distortion of lower symmetry was looked for, except any that an order of spins or orbitals brings, so the crystal may be unstable against one.", "The values with spin–orbit coupling rest on a further run, with no atom moved. All the others leave it out.", "The hull is built from a list of measured and predicted phases of these elements, in the same method. Most of those were relaxed by a learned potential and then loosely by DFT, which in a few left the potential's cell as it was.", "Without spin–orbit coupling, which lowers free atoms of Tl, Pb, Bi and Po, the cohesive energy is too high.", "A label such as K1 counts that element's sites, in the structure's order.", "The formation energy is relative to bcc K, hcp Tl and grey As.", "Our list of phases has no other structure of this formula, so none was compared.", "Without spin–orbit coupling, a narrow gap in r²SCAN+rVV10 of a compound of Sb, Te, Hg or Tl can be too wide as well as too narrow."], "caution": "Some of these results are doubtful; see the notes after them.", "structure": {"cell": {"a": 7.699, "b": 14.801, "c": 7.094}, "sites": [["K", "4a", 0, 0, 0.25], ["K", "8j", 0.2052, 0.3217, 0], ["Tl", "4b", 0.5, 0, 0.25], ["As", "8j", 0.1998, 0.6027, 0]], "relaxed_in": "r²SCAN+rVV10", "before_relaxation": {"source": "a calculated one from the Alexandria database", "space_group": "Ibam", "cell": {"a": 7.913, "b": 14.957, "c": 7.257}, "sites": [["K", "4a", 0, 0, 0.25], ["K", "8j", 0.1913, 0.3178, 0], ["Tl", "4b", 0.5, 0, 0.25], ["As", "8j", 0.1999, 0.6007, 0]]}}, "values": {"formation_energy_eV_per_atom": -0.46, "energy_above_hull_meV_per_atom": 28, "cohesive_energy_eV_per_atom": 2.33, "band_gap_eV": 0.68, "gap_is_direct": true, "least_direct_gap_eV": 0.68, "density_g_per_cm3": 3.87, "volume_Å3_per_atom": 33.68, "magnetic_order": "none", "formation_energy_with_spin_orbit_eV_per_atom": -0.463, "band_gap_with_spin_orbit_eV": 0.64, "least_direct_gap_with_spin_orbit_eV": 0.64, "dimensions_of_bonding": 3, "is_polar": false, "nearest_neighbours_Å": {"Tl–As": 2.8, "K–As": 3.29}, "neighbours": {"K1": "4 As at 3.29 Å [KAs₄, with angles of 91, 115 and 125°]", "K2": "4 As (1 at 3.31, 1 at 3.32 and 2 at 3.72 Å) and 2 Tl at 3.55 Å [KAs₄, with angles of 84, 107, 122 and 145°; 1 more As at 4.16 Å]", "Tl": "4 As at 2.80 Å, 2 Tl at 3.55 Å and 4 K at 3.55 Å [TlAs₄ tetrahedron, angles 101 to 114°]", "As": "2 Tl at 2.80 Å (79° apart) and 6 K at 3.29 to 3.72 Å"}, "shortest_distances_of_other_pairs_Å": {"K–K": 3.55}, "lowest_mixture_of_other_formulas": [{"formula": "K2TlAs", "space_group": "Pca2_1", "share_of_atoms": 0.667, "formation_energy_eV_per_atom": -0.435, "structure_is_by_analogy": true}, {"formula": "KAs", "space_group": "P2_12_12_1", "share_of_atoms": 0.333, "formation_energy_eV_per_atom": -0.592, "structure_is_from": "the Materials Project"}], "energy_above_that_mixture_meV_per_atom": 28}, "notes_on_the_results": {"notes": ["With a gap as narrow as this crystal's, r²SCAN+rVV10 can put the wrong valley lowest, as it does in Ge.", "Through its 4 As, Tl shares edges with 2 Tl. That count leaves out K.", "No moments survive from a start with parallel spins.", "The band gap is direct, at Γ."], "on_the_method": {"known_error": "On compounds with a large volume per atom in our tests, it missed measured formation enthalpies by 0.06 eV per atom and volumes by 1.7% on average. Its competing phases and elements may have used any of our builds. Put on one zero, their energies agreed within 0.13 meV per atom in nine of ten, but about one magnetic run in fifty ended in another state."}}, "run_times": {"relaxation_and_ground_state": ["The learned potential PET-MAD, first guess at the structure, which DFT may not use (12 atoms): 11 s on 4 vCPUs (AMD EPYC).", "r²SCAN+rVV10 single point, 3 runs (12 atoms): from 11 s (32 k-points) to 28 s (32 k-points, spin-polarised) on 4 vCPUs (Intel Xeon), summing to 61 s.", "r²SCAN+rVV10 relaxation (12 atoms, 48 k-points, 5 steps): 9 s on 16 vCPUs (Intel Xeon).", "r²SCAN+rVV10 single point with band energies (12 atoms, 72 k-points, bands at 76 k-points): 17 s on 16 vCPUs (Intel Xeon).", "r²SCAN+rVV10 single point with band energies (12 atoms, 72 k-points, bands at 4 k-points): 21 s on 4 vCPUs (Intel Xeon).", "r²SCAN+rVV10+SOC single point with band energies (12 atoms, 32 k-points, bands at 10 k-points): 24 s on 16 vCPUs (Intel Xeon).", "Together these used 20 vCPU-minutes."]}}